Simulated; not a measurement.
{"formula": "SrNiRu2O8", "space_group": "C2/m", "property": "phonon spectrum", "method": {"name": "harmonic phonons by finite displacements in r²SCAN+U", "program": "Our DFT code for the forces and phonopy 4.13 for the interpolation, with our own scripts for the force constants and sums", "known_error": "In our tests of r²SCAN, 11 of 136 crystals with a measured structure had an imaginary mode, and in 7 crystals whose lowest mode was at 20i to 73i cm⁻¹, VASP's lay within 9 cm⁻¹ of it."}, "notes": ["The force constants are from frozen waves at 6 distinct wavevectors, on a superlattice that is at least 10 Å across.", "The LO–TO splitting is from Born charges and ε∞ found by perturbation theory in our DFT code with PBEsol+U, on the crystal as relaxed in PBEsol+U, with a U of 6.2 eV on Ni and 3.5 eV on Ru, so the longitudinal modes and the highest frequency are less sure than the rest.", "The optical frequencies at Γ are without the shift of the longitudinal modes.", "The zone's boundary is listed only where a wave doubles the cell.", "The dispersion's lines are in the reciprocal axes of the conventional cell, and run from Γ up to the wave that doubles the primitive cell. A point with * is interpolated, which is least sure for the lowest branches, and can make a real mode imaginary. At ζ = 0 the longitudinal modes have their shift for that direction.", "A negative frequency is an imaginary one.", "Wavevectors q are in the reciprocal axes of the conventional cell.", "The remaining notes are on the crystal's structure and ground state.", "r²SCAN+U can choose the wrong magnetic order, or give one to a crystal that really has none."], "caution": "Some of these results are doubtful; see the notes after them.", "structure": {"cell": {"a": 8.348, "b": 5.755, "c": 7.321, "beta": 94.07}, "sites": [["Sr", "2a", 0, 0, 0], ["Ni", "2c", 0, 0, 0.5], ["Ru", "4i", 0.3792, 0, 0.7126], ["O", "4i", 0.2374, 0, 0.5249], ["O", "4i", 0.2962, 0, 0.9275], ["O", "8j", 0.0051, 0.2391, 0.2926]], "relaxed_in": "r²SCAN+U (U = 2.4 eV on Ni)", "starting_structure": "a calculated one from the Alexandria database"}, "values": {"has_imaginary_modes": true, "most_imaginary_frequency_cm-1": -82, "most_imaginary_at": "q = (0, 0, 1/2)", "highest_frequency_cm-1": 874, "optical_frequencies_at_gamma_cm-1": [-69, 90, 96, 101, 124, 130, 130, 140, 158, 180, 199, 204, 210, 238, 239, 241, 256, 260, 264, 328, 345, 346, 363, 376, 381, 731, 736, 762, 768, 792, 830, 855, 857], "highest_longitudinal_frequency_at_gamma_cm-1": 874, "frequencies_at_zone_boundary_cm-1": {"q = (0, 0, 1/2)": [-82, 45, 63, 65, 74, 74, 86, 116, 134, 150, 163, 168, 180, 188, 192, 215, 217, 238, 253, 259, 264, 267, 328, 345, 366, 376, 378, 395, 729, 738, 765, 774, 831, 839, 854, 860], "q = (1, 0, 1/2)": [-57, 54, 69, 83, 94, 102, 113, 113, 130, 131, 141, 160, 172, 193, 198, 203, 211, 215, 252, 252, 267, 282, 314, 345, 346, 377, 390, 394, 729, 741, 782, 801, 810, 820, 856, 861], "q = (1, 0, 0)": [-34, -24, 73, 89, 90, 96, 109, 118, 123, 125, 142, 162, 165, 200, 200, 205, 216, 227, 233, 257, 261, 285, 334, 344, 350, 363, 389, 395, 732, 739, 781, 795, 812, 822, 856, 864], "q = (1/2, 1/2, 0)": [-32, 50, 66, 83, 97, 101, 105, 117, 123, 152, 180, 184, 188, 190, 206, 214, 223, 227, 233, 240, 259, 277, 299, 337, 342, 381, 390, 392, 752, 754, 768, 798, 802, 824, 854, 862], "q = (1/2, 1/2, 1/2)": [18, 59, 64, 81, 90, 103, 111, 111, 133, 153, 171, 176, 189, 199, 207, 217, 220, 229, 230, 240, 251, 268, 314, 337, 337, 376, 386, 400, 748, 756, 780, 784, 814, 822, 854, 858]}, "dispersion_cm-1": {"(ζ, 0, 0)": {"ζ = 0": [-69, 0, 0, 0, 94, 96, 101, 124, 130, 130, 143, 158, 190, 199, 204, 210, 238, 241, 252, 256, 264, 270, 329, 346, 348, 363, 376, 400, 731, 736, 768, 775, 819, 830, 857, 871], "ζ = 1/2*": [-51, 36, 41, 58, 80, 104, 105, 123, 127, 130, 133, 161, 185, 194, 204, 212, 218, 228, 251, 256, 257, 280, 333, 344, 352, 364, 383, 394, 729, 740, 772, 787, 817, 825, 856, 868], "ζ = 1": [-34, -24, 73, 89, 90, 96, 109, 118, 123, 125, 142, 162, 165, 200, 200, 205, 216, 227, 233, 257, 261, 285, 334, 344, 350, 363, 389, 395, 732, 739, 781, 795, 812, 822, 856, 864]}, "(0, ζ, 0)": {"ζ = 0": [-10, 0, 0, 0, 89, 96, 101, 124, 130, 135, 140, 166, 180, 204, 210, 228, 239, 241, 256, 260, 262, 264, 329, 345, 346, 363, 376, 381, 731, 762, 768, 792, 820, 830, 855, 857], "ζ = 1/2*": [-45, 56, 73, 76, 100, 102, 111, 115, 118, 149, 169, 179, 193, 201, 207, 219, 223, 226, 241, 241, 253, 277, 301, 330, 346, 381, 389, 393, 749, 758, 769, 798, 804, 827, 851, 859], "ζ = 2/3*": [-55, 40, 83, 90, 96, 102, 113, 115, 125, 138, 161, 169, 178, 198, 214, 216, 219, 233, 236, 241, 248, 278, 310, 333, 351, 377, 392, 393, 744, 749, 781, 793, 804, 825, 852, 860], "ζ = 1": [-34, -24, 73, 89, 90, 96, 109, 118, 123, 125, 142, 162, 165, 200, 200, 205, 216, 227, 233, 257, 261, 285, 334, 344, 350, 363, 389, 395, 732, 739, 781, 795, 812, 822, 856, 864]}, "(0, 0, ζ)": {"ζ = 0": [-69, 0, 0, 0, 91, 96, 101, 124, 130, 130, 144, 158, 184, 199, 207, 210, 238, 239, 241, 256, 264, 269, 329, 346, 363, 376, 376, 395, 731, 736, 768, 772, 829, 830, 857, 861], "ζ = 1/4*": [-75, 26, 34, 47, 80, 93, 95, 117, 129, 144, 152, 162, 185, 194, 199, 213, 225, 238, 254, 255, 264, 268, 328, 345, 364, 376, 377, 395, 730, 737, 767, 773, 830, 835, 856, 860], "ζ = 1/2": [-82, 45, 63, 65, 74, 74, 86, 116, 134, 150, 163, 168, 180, 188, 192, 215, 217, 238, 253, 259, 264, 267, 328, 345, 366, 376, 378, 395, 729, 738, 765, 774, 831, 839, 854, 860]}}, "density_of_states": {"bin_width_cm-1": 50, "percent_of_modes": [4, 10, 12, 11, 16, 7, 8, 9, 0, 0, 0, 0, 0, 0, 4, 7, 6, 6], "percent_imaginary": 2.3}, "mean_frequency_cm-1": null, "zero_point_energy_meV_per_atom": null, "vibrational_entropy_J_per_K_mol_atoms": null, "isochoric_heat_capacity_J_per_K_mol_atoms": null}, "ground_state": {"method": "r²SCAN+U", "program": "our DFT code", "energy_above_hull_meV_per_atom": 102, "magnetic_order": "antiferromagnetic"}, "notes_on_the_results": {"notes": ["There are imaginary modes at 5 of the 6 wavevectors that were calculated. The lowest calculated mode is 82i cm⁻¹ at q = (0, 0, 1/2). It has 59% of its kinetic energy on O and 41% on Sr, and moves the atoms mostly along b. O moves furthest. So the crystal would distort at 0 K, unless zero-point motion prevents it. Heat can make such a structure stable, which harmonic phonons can't show.", "The sums over the modes don't count as values, since they need every mode to be real. With every imaginary mode, which is 2.3% of all, taken as a real one of the same size, the sums over the zone give a mean frequency of 335 cm⁻¹, a zero-point energy of 62.2 meV per atom, and at 298 K an entropy of 25.2 and a heat capacity of 19.5 J/(K·mol of atoms). The lowest gap in the spectrum runs from 285 to 299 cm⁻¹.", "The forces are those of its calculated antiferromagnetic order at 0 K.", "The remaining notes are on the crystal's structure and ground state.", "The crystal has moments on Ru, which has no U, and in our tests on such compounds the gap in r²SCAN+U was typically a third of HSE06's.", "The ground state leaves out spin–orbit coupling, which is strong on Ru, and can change or remove the moments, and with them the order and any gap."]}, "run_times": {"this_property": ["Our DFT code, r²SCAN+U single point, 101 runs (spin-polarised): from 58 s (24 atoms, 192 k-points) to 5.5 min (48 atoms, 96 k-points) on 16 vCPUs (AMD EPYC), summing to 5.0 h.", "Our DFT code, PBEsol+U single point, 4 runs (24 atoms, spin-polarised): from 12 s (16 k-points, light settings) to 27 s (30 k-points) on 4 vCPUs (AMD EPYC), summing to 75 s.", "Our DFT code, PBEsol+U single point, 2 runs (24 atoms, spin-polarised): 17 s (128 k-points) and 17 s (120 k-points) on 16 vCPUs (AMD EPYC).", "Our DFT code, PBEsol+U search for the lowest filling of the orbitals, 2 runs (24 atoms, 9 k-points, spin-polarised, light settings): 10 to 34 s each on 4 vCPUs (AMD EPYC).", "Our DFT code, PBEsol+U relaxation (24 atoms, 50 k-points, spin-polarised, 7 steps): 23 s on 16 vCPUs (AMD EPYC).", "Our DFT code, PBEsol+U single point with band energies, 2 runs (24 atoms, 120 k-points, spin-polarised): 22 s (bands at 21 k-points) and 40 s (bands at 127 k-points) on 16 vCPUs (AMD EPYC).", "Our DFT code, PBEsol+U DFPT permittivity and Born charges with their ground state (24 atoms, 120 k-points, further k-points of its own for the field's response, spin-polarised): 2.5 min on 16 vCPUs (AMD EPYC).", "phonopy, phonon spectrum and thermal properties from given force constants (12 atoms): 3 s on 4 vCPUs (AMD EPYC).", "phonopy, phonon density of states from given force constants (12 atoms): 2 s on 4 vCPUs (AMD EPYC).", "phonopy, phonon dispersion from given force constants (12 atoms): 1 s on 4 vCPUs (AMD EPYC).", "Together these used 82 vCPU-hours."]}}